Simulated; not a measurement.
{"property": "formation energy and charge levels of a defect in a 2D semiconductor or insulator", "host": "monolayer WSe₂ (2H)", "formula": "WSe2", "defect": "Sn on a site of W beside a vacancy on a site of Se", "symbol": "Sn_W–v_Se", "series": ["Atoms on a site of W, beside a vacancy on a site of Se, in monolayer WSe₂, with what is put in changing", "Monolayers with Sn on the site of a cation beside a vacancy on the site of an anion, with the host changing"], "method": "Plane-wave PAW DFT in our DFT code, on a free-standing monolayer that repeats only in its plane, with no symmetry and no vibrations. r²SCAN+rVV10 made 81 rough relaxations in a cell of 48 sites at one k-point, from different sites, remade bonds, random moves and net spins, and from the lowest neutral shapes among 120 relaxations in the learned potential PET-MAD and in another. r²SCAN+rVV10 relaxed the lowest few at each charge in the main cell of 108 sites at Γ, and HSE06, which has no dispersion here, relaxed the lowest few of those, and each charge's shape at the next. r²SCAN+rVV10 also tried HSE06's lowest. rev-vdW-DF2 relaxed only r²SCAN+rVV10's lowest, or failing that HSE06's. Each of these three functionals has its own lattice, which is held. Forces were brought under 0.025 eV/Å. The charges from −2 to +2 were tried. The screened hybrid is a single point on HSE06's structure. It is r²SCAN with a share of exact exchange that follows the sheet's calculated screening, from 6% at short range to 100% at long range. Spin–orbit coupling is only in the values that name it, which are single points with any moment along the normal. Each listed charge's lowest state in the main cell was tested by our DFT code's search for lower electronic states. A charged cell is corrected to a lone defect by our own form of the dielectric-slab correction (after Komsa and others, Phys. Rev. X 4, 031044), with r²SCAN+rVV10's static polarisabilities and the far atoms' potentials.", "lab_check_and_known_error": "This kind missed its lab check for levels, sites and ionisation energies, and passed it for the type of doping. The levels were measured by tunnelling in Mo and W dichalcogenides on substrates, while these sheets are free, and are themselves uncertain by 0.1 to 0.35 eV. With spin–orbit shifts added, HSE06's one-electron levels missed 21 measured depths by 0.30 eV on average (14% of the gap, against a mark of 10%), mostly by being shallower, and ordered 87% of clearly different pairs rightly. Its charge transition levels missed 12 by 0.29 eV (15%), the screened hybrid's by 0.27 (14%), and both ordered only 55% rightly. HSE06 had the measured type of doping in 24 of 26 cases, and the site, shape or spin in 10 of 14, some of them measured on thicker crystals, and two hosts' ionisation energies missed by 3% on average. Before doubtful measurements were set aside those were 25 of 29, 10 of 15 and, for three hosts, 6%. No formation energy was checked against a measurement. In r²SCAN+rVV10, and mostly in Mo and W dichalcogenides, a cell about twice as large moved formation energies and levels by 0.02 eV on average (under 1% of the mean energy or gap), though a shallow carrier's can move by 0.2. In that functional VASP repeated 49 formation energies to 0.02 eV on average (0.7% of their mean size), and 99 levels to under 0.01 eV (0.3% of the gap). In 59 cases from across this kind, a search with three times the starts found an HSE06 state that was over 0.1 eV lower (4% of a typical gap) at 10 of 195 charges, by up to 0.85 eV, though at none in a Mo or W dichalcogenide.", "definitions": "A defect counts as named while its guests stay near their sites and no other atom leaves its own by most of a bond. Other defects of the same atoms, such as swaps, weren't searched in full. Charge transition levels are thermodynamic, between the lowest shapes and spins found at each charge, and include the weakly screened energy of charging a sheet in vacuum. Of the band gaps, only the screened hybrid's and G₀W₀'s have that energy too, so a level just beyond another method's edge (a negative depth) can be inside a free sheet's gap. The screened hybrid's depths can be a few tenths of an eV too large, as its gap is mostly wider than G₀W₀'s and lacks spin–orbit coupling. A substrate or a dielectric would narrow the gap, and make donors and acceptors shallower. A carrier spreads over the cell if its mean weight on the outer half of the atoms is over 60% of that on all. A charge that is only such a carrier isn't counted, and a method that doesn't hold a charge has no value for its levels. A defect that is positive at mid-gap acts as a donor, and one that is negative as an acceptor, while a neutral one may still be a deep trap. There two charges are given where a level lies within 0.1 eV, and a neutral defect's spread carrier counts as given up. The screening length is 2π times the in-plane polarisability. One-electron levels are Kohn–Sham eigenvalues above that method's valence band, aligned by the far atoms with no charge correction. They're among the ten bands on either side of the last filled one, less those that spread over the cell. Without spin or spin–orbit coupling each holds two electrons. HSE06's solid reservoirs have r²SCAN+rVV10's cells, which are scaled to its own minimum unless they hold layers, chains or molecules. In a limit that is rich in one of the host's elements, the monolayer sets the other's, and no further compound is considered. A method in which the monolayer is unstable against its elements has no such limits. Heights count from the bent sheet, and nearest atoms are in Å from the defect's middle, with z along the normal. Moments are Hirshfeld's. A small v is a vacancy.", "notes": ["Sn_W–v_Se(0) is counted, in r²SCAN+rVV10 and the runs that start from it, with a net spin of 2 μB and another shape. There: One Sn lies 0.15 Å along the normal and 0.44 Å sideways from a site of W, with 5 Se at 2.75 (×2) and 2.78 (×3) Å and 4 W at 2.95, 2.97, 3.36 and 3.40 Å. A site of Se is empty, and around it W–W is 3.10 Å, against 3.30 Å in the perfect sheet. The two sites are 2.52 Å apart.", "Sn_W–v_Se(0) has another spin within 0.05 eV in HSE06, so its spin is undecided.", "Sn_W–v_Se(0) has opposed moments in HSE06, which favours them, so it may be a broken-symmetry stand-in for the true spin state. Its largest moment is 0.5 μB there, and 0.3 in r²SCAN+rVV10.", "In HSE06 the level to the charge +2 lies well inside the valence band, and isn't listed.", "In HSE06 the charge +1 is stable over less than 0.15 eV, which is within the method's error.", "In HSE06 the charge -2 is stable over less than 0.15 eV, which is within the method's error."], "host_values": {"lattice_constants_Å": {"HSE06": [3.287], "r²SCAN+rVV10": [3.299], "rev-vdW-DF2": [3.304]}, "bonds_in_HSE06_Å": {"W–Se": [2.52]}, "band_gap_eV": {"HSE06": 2.08, "screened hybrid": 2.58, "r²SCAN+rVV10": 1.7, "rev-vdW-DF2": 1.6, "r²SCAN+rVV10 with spin–orbit coupling": 1.41, "G₀W₀ from r²SCAN, on HSE06's structure": 2.35}, "valence_band_from_the_vacuum_eV": {"HSE06": -5.47, "screened hybrid": -5.77, "r²SCAN+rVV10": -5.34, "rev-vdW-DF2": -5.31, "r²SCAN+rVV10 with spin–orbit coupling": -5.09}, "static_screening_length_in_r²SCAN+rVV10_Å": 44.1, "formation_energy_eV_per_formula_unit": {"HSE06": -1.94, "r²SCAN+rVV10": -1.62, "rev-vdW-DF2": -1.48}}, "formation_energy_when_neutral_eV": {"caution": "Some of these results are doubtful; see the notes after them.", "from α-Sn, bcc W and solid Se (P3_121)": {"HSE06": 6.24, "r²SCAN+rVV10": 5.84, "rev-vdW-DF2": 5.58}, "on the two limits": "They are lower bounds, since a guest's own compounds with the host's elements may form first, which can raise them by several eV.", "W-rich, with Sn from α-Sn": {"HSE06": 5.26, "r²SCAN+rVV10": 5.02, "rev-vdW-DF2": 4.84}, "Se-rich, with Sn from α-Sn": {"HSE06": 4.29, "r²SCAN+rVV10": 4.21, "rev-vdW-DF2": 4.1}, "notes_on_the_results": {"caution": ["At the charge 0, r²SCAN+rVV10 has another shape or spin than HSE06, and rev-vdW-DF2 starts from that."]}}, "energy_to_part_it_into_its_two_neutral_defects_eV": {"HSE06": 1.24, "r²SCAN+rVV10": 1.23, "rev-vdW-DF2": 1.29}, "charge_with_the_Fermi_level_at_mid_gap": {"HSE06": "0 or -1", "screened hybrid": "0 or -1", "r²SCAN+rVV10": "0 or -1", "rev-vdW-DF2": "0 or -1"}, "charges_stable_within_the_gap": {"HSE06": [1, 0, -1, -2], "screened hybrid": [1, 0, -1, -2]}, "charge_transition_levels": [{"transition": "(+1/0)", "caution": "Some of these results are doubtful; see the notes after them.", "from_the_vacuum_eV": {"HSE06": -5.34, "screened hybrid": -5.36, "r²SCAN+rVV10": -5.33, "rev-vdW-DF2": -5.3, "r²SCAN+rVV10 with spin–orbit coupling": -5.27}, "above_the_valence_band_eV": {"HSE06": 0.13, "screened hybrid": 0.41, "r²SCAN+rVV10": 0.01, "rev-vdW-DF2": 0.01, "r²SCAN+rVV10 with spin–orbit coupling": -0.18}, "below_the_conduction_band_eV": {"HSE06": 1.94, "screened hybrid": 2.17, "r²SCAN+rVV10": 1.69, "rev-vdW-DF2": 1.59, "r²SCAN+rVV10 with spin–orbit coupling": 1.6}, "notes_on_the_results": {"caution": ["At the charge 0, r²SCAN+rVV10 has another shape or spin than HSE06, and rev-vdW-DF2 starts from that."]}}, {"transition": "(0/-1)", "caution": "Some of these results are doubtful; see the notes after them.", "from_the_vacuum_eV": {"HSE06": -4.47, "screened hybrid": -4.49, "r²SCAN+rVV10": -4.48, "rev-vdW-DF2": -4.51, "r²SCAN+rVV10 with spin–orbit coupling": -4.46}, "above_the_valence_band_eV": {"HSE06": 1.0, "screened hybrid": 1.28, "r²SCAN+rVV10": 0.86, "rev-vdW-DF2": 0.81, "r²SCAN+rVV10 with spin–orbit coupling": 0.63}, "below_the_conduction_band_eV": {"HSE06": 1.07, "screened hybrid": 1.3, "r²SCAN+rVV10": 0.84, "rev-vdW-DF2": 0.79, "r²SCAN+rVV10 with spin–orbit coupling": 0.79}, "notes_on_the_results": {"caution": ["At the charge 0, r²SCAN+rVV10 has another shape or spin than HSE06, and rev-vdW-DF2 starts from that."]}}, {"transition": "(-1/-2)", "from_the_vacuum_eV": {"HSE06": -3.53, "screened hybrid": -3.55, "r²SCAN+rVV10": -3.57, "rev-vdW-DF2": -3.65, "r²SCAN+rVV10 with spin–orbit coupling": -3.56}, "above_the_valence_band_eV": {"HSE06": 1.95, "screened hybrid": 2.22, "r²SCAN+rVV10": 1.77, "rev-vdW-DF2": 1.67, "r²SCAN+rVV10 with spin–orbit coupling": 1.53}, "below_the_conduction_band_eV": {"HSE06": 0.13, "screened hybrid": 0.36, "r²SCAN+rVV10": -0.07, "rev-vdW-DF2": -0.07, "r²SCAN+rVV10 with spin–orbit coupling": -0.12}}], "agreement_of_the_methods": "HSE06, r²SCAN+rVV10 and rev-vdW-DF2 agree on the sign of the formation energy from the elements, and span 0.66 eV, or 11% of the largest. HSE06, screened hybrid, r²SCAN+rVV10 and rev-vdW-DF2 agree on its charge at mid-gap, though a level lies close to there. From the vacuum, the 4 functionals' (+1/0) levels span 0.06 eV, or 3% of HSE06's gap. From the vacuum, the 4 functionals' (0/-1) levels span 0.04 eV, or 2% of HSE06's gap. From the vacuum, the 4 functionals' (-1/-2) levels span 0.12 eV, or 6% of HSE06's gap.", "states": [{"charge": 1, "method": "HSE06", "net_spin_μB": 1, "structure": "One Sn lies 0.61 Å along the normal and 0.65 Å sideways from a site of W, with 4 Se at 2.61, 2.68, 2.70 and 2.89 Å and 3 W at 2.79, 3.06 and 3.20 Å. From it, that site's other neighbours are 1 Se at 3.52 Å. A site of Se is empty, and around it W–W is 3.18 Å, against 3.29 Å in the perfect sheet. The two sites are 2.52 Å apart. The sheet bends by 0.2 Å across the cell.", "largest_moments_μB": ["W 0.38", "W 0.33"], "Bader_charges_e": ["Sn +0.83"], "one_electron_levels_in_the_gap_eV": {"HSE06": ["0.80: up, empty, 56% on W, 42% on Se", "1.32: up, empty, 62% on W, 31% on Se, 7% on Sn", "1.58: up, empty, 56% on W, 35% on Se, 8% on Sn", "1.92: up, empty, 73% on W, 26% on Se", "0.73: down, empty, 55% on W, 41% on Se", "0.95: down, empty, 64% on W, 33% on Se", "1.34: down, empty, 63% on W, 31% on Se, 6% on Sn", "1.62: down, empty, 57% on W, 36% on Se, 8% on Sn"], "r²SCAN+rVV10 with spin–orbit coupling": ["0.21: empty", "0.28: empty", "0.39: empty", "0.78 (×2): empty", "0.97: empty", "1.02: empty"]}, "charge_correction_eV": 0.72, "nearest_atoms": ["Sn -0.17 -0.67 0.59", "Se -1.30 -2.12 -1.38", "Se 1.85 -2.16 1.52", "W -1.46 1.72 -0.04", "Se -1.67 -2.31 1.96", "Se 1.92 -2.27 -1.74", "W 1.72 1.77 -0.27", "Se 0.15 0.82 -1.87", "W -3.16 -1.17 0.13", "Se 3.27 0.65 1.42", "Se 1.76 3.47 1.57", "Se -3.08 0.77 1.71", "Se -1.43 3.53 1.65", "W -1.52 -4.13 0.13", "W 3.54 -1.31 -0.19", "W 1.88 -4.15 -0.05"], "next_states_found": [{"higher_by_eV": {"HSE06": 0.05}, "net_spin_μB": 1, "structure": "One Sn lies 0.23 Å along the normal and 0.40 Å sideways from a site of W, with 5 Se at 2.69, 2.71, 2.75, 2.80 and 2.85 Å and 4 W at 3.01 (×2), 3.37 and 3.42 Å. A site of Se is empty, and around it W–W is 3.11 Å, against 3.29 Å in the perfect sheet. The two sites are 2.52 Å apart. Its moments are opposed (a broken-symmetry state), so this isn't a true gap between multiplets."}, {"higher_by_eV": {"HSE06": 0.09}, "net_spin_μB": 3, "structure": "One Sn lies 0.28 Å along the normal and 0.39 Å sideways from a site of W, with 5 Se at 2.69 (×2), 2.80 (×2) and 2.85 Å and 4 W at 3.01 (×2) and 3.41 (×2) Å. A site of Se is empty, and around it W–W is 3.11 Å, against 3.29 Å in the perfect sheet. The two sites are 2.52 Å apart."}]}, {"charge": 0, "method": "HSE06", "net_spin_μB": 0, "structure": "One Sn lies 0.39 Å along the normal and 0.59 Å sideways from a site of W, with 4 Se at 2.66 (×2), 2.72 and 2.83 Å and 3 W at 2.82, 3.03 and 3.13 Å. From it, that site's other neighbours are 1 Se at 3.29 Å. A site of Se is empty, and around it W–W is 3.16 Å, against 3.29 Å in the perfect sheet. The two sites are 2.52 Å apart.", "largest_moments_μB": ["W -0.45", "W 0.33", "W 0.32", "W -0.12", "Se -0.10", "W 0.07", "Se -0.06"], "Bader_charges_e": ["Sn +0.86"], "one_electron_levels_in_the_gap_eV": {"HSE06": ["0.10 (×2): up, filled, 60% on W, 37% on Se", "1.05: up, empty, 56% on W, 41% on Se", "1.65: up, empty, 52% on W, 37% on Se, 11% on Sn", "1.75: up, empty, 68% on W, 27% on Se, 5% on Sn", "0.01: down, filled, 57% on W, 40% on Se", "0.25: down, filled, 54% on W, 42% on Se", "0.99: down, empty, 66% on W, 29% on Se, 5% on Sn", "1.58: down, empty, 60% on W, 33% on Se, 7% on Sn", "1.70: down, empty, 62% on W, 31% on Se, 7% on Sn"], "r²SCAN+rVV10 with spin–orbit coupling": ["0.02: filled", "0.35: empty", "0.45: empty", "0.88: empty", "0.99: empty", "1.16: empty", "1.27: empty"]}, "nearest_atoms": ["Sn 0.12 -0.68 0.35", "Se 1.40 -2.14 -1.47", "Se -1.80 -2.19 1.55", "W 1.51 1.73 -0.12", "W -1.65 1.71 -0.23", "Se 1.67 -2.25 1.85", "Se -1.87 -2.27 -1.73", "Se -0.07 0.89 -1.99", "W 3.20 -1.15 0.06", "Se -3.24 0.67 1.48", "Se -1.69 3.46 1.56", "Se 3.10 0.78 1.65", "Se 1.48 3.52 1.61", "W -3.47 -1.26 -0.15", "W 1.58 -4.12 0.09", "W -1.86 -4.13 -0.04"], "next_states_found": [{"higher_by_eV": {"HSE06": 0.01}, "net_spin_μB": 2, "structure": "One Sn lies 0.17 Å along the normal and 0.44 Å sideways from a site of W, with 5 Se at 2.70, 2.73, 2.75, 2.79 and 2.84 Å and 4 W at 2.89, 3.04, 3.24 and 3.50 Å. A site of Se is empty, and around it W–W is 3.11 Å, against 3.29 Å in the perfect sheet. The two sites are 2.52 Å apart."}]}, {"charge": -1, "method": "HSE06", "net_spin_μB": 1, "structure": "One Sn lies 0.09 Å along the normal and 0.43 Å sideways from a site of W, with 5 Se at 2.73 and 2.76 (×4) Å and 4 W at 2.92 (×2) and 3.34 (×2) Å. A site of Se is empty, and around it W–W is 3.12 Å, against 3.29 Å in the perfect sheet. The two sites are 2.52 Å apart.", "largest_moments_μB": ["W 0.39", "W 0.38", "Sn 0.05"], "Bader_charges_e": ["Sn +0.96"], "one_electron_levels_in_the_gap_eV": {"HSE06": ["0.12: up, filled, 59% on W, 39% on Se", "0.32: up, filled, 60% on W, 35% on Se, 5% on Sn", "0.38: up, filled, 57% on W, 39% on Se", "1.76: up, empty, 52% on W, 37% on Se, 10% on Sn", "1.94: up, empty, 74% on W, 24% on Se", "0.19: down, filled, 49% on Se, 48% on W", "0.45: down, filled, 55% on W, 40% on Se", "1.19: down, empty, 68% on W, 25% on Se, 7% on Sn", "1.84: down, empty, 54% on W, 39% on Se, 8% on Sn", "2.00: down, empty, 71% on W, 25% on Se"], "r²SCAN+rVV10 with spin–orbit coupling": ["0.03: filled", "0.13: filled", "0.23 (×2): filled", "0.59: empty", "1.14: empty", "1.20: empty", "1.31: empty", "1.35: empty"]}, "charge_correction_eV": 0.77, "nearest_atoms": ["Sn 0.00 -0.73 0.01", "Se -1.67 -2.18 -1.65", "Se 1.68 -2.18 -1.66", "Se -1.70 -2.16 1.65", "Se 1.70 -2.16 1.65", "W 1.56 1.73 -0.20", "W -1.56 1.73 -0.20", "Se 0.00 0.96 -2.12", "Se 3.15 0.78 1.57", "Se -3.15 0.78 1.57", "Se 1.58 3.52 1.56", "Se -1.58 3.52 1.56", "W 3.32 -1.11 -0.05", "W -3.32 -1.11 -0.05", "W -1.76 -4.07 0.01", "W 1.77 -4.07 0.01"]}, {"charge": -2, "method": "HSE06", "net_spin_μB": 0, "structure": "One Sn lies 0.09 Å along the normal and 0.45 Å sideways from a site of W, with 5 Se at 2.73 (×3) and 2.75 (×2) Å and 4 W at 2.92 (×2) and 3.35 (×2) Å. A site of Se is empty, and around it W–W is 3.11 Å, against 3.29 Å in the perfect sheet. The two sites are 2.52 Å apart.", "Bader_charges_e": ["Sn +0.98"], "one_electron_levels_in_the_gap_eV": {"HSE06": ["0.25: filled, 49% on Se, 48% on W", "0.61: filled, 54% on W, 42% on Se", "0.70: filled, 68% on W, 27% on Se, 5% on Sn", "1.86: empty, 55% on W, 37% on Se, 8% on Sn", "2.06: empty, 73% on W, 24% on Se"], "r²SCAN+rVV10 with spin–orbit coupling": ["0.08 (×2): filled", "0.36 (×2): filled", "0.49 (×2): filled", "1.24 (×2): empty"]}, "charge_correction_eV": 3.02, "nearest_atoms": ["Sn 0.00 -0.73 0.02", "Se -1.64 -2.18 -1.64", "Se 1.65 -2.18 -1.64", "Se 1.67 -2.16 1.64", "Se -1.68 -2.16 1.64", "W 1.55 1.74 -0.21", "W -1.56 1.74 -0.21", "Se 0.00 0.97 -2.13", "Se 3.14 0.77 1.56", "Se -3.14 0.77 1.56", "Se -1.58 3.52 1.55", "Se 1.57 3.52 1.56", "W 3.32 -1.13 -0.05", "W -3.33 -1.13 -0.05", "W -1.72 -4.10 0.01", "W 1.72 -4.10 0.01"]}], "lowest_neutral_shapes_of_the_search": [{"method": "r²SCAN+rVV10, roughly, in the small cell", "above_the_lowest_eV": 0.0, "net_spin_μB": 0, "structure": "One Sn lies 0.57 Å along the normal and 0.69 Å sideways from a site of W, with 4 Se at 2.64, 2.67, 2.72 and 2.89 Å and 3 W at 2.80 and 3.09 (×2) Å. From it, that site's other neighbours are 1 Se at 3.46 Å. A site of Se is empty, and around it W–W is 3.18 Å, against 3.30 Å in the perfect sheet. The two sites are 2.53 Å apart."}, {"method": "r²SCAN+rVV10, roughly, in the small cell", "above_the_lowest_eV": 0.05, "net_spin_μB": 2, "structure": "One Sn lies 0.27 Å along the normal and 0.45 Å sideways from a site of W, with 5 Se at 2.72 (×2), 2.80 and 2.83 (×2) Å and 4 W at 2.96 (×2) and 3.40 (×2) Å. A site of Se is empty, and around it W–W is 3.10 Å, against 3.30 Å in the perfect sheet. The two sites are 2.53 Å apart."}, {"method": "r²SCAN+rVV10, roughly, in the small cell", "above_the_lowest_eV": 0.64, "net_spin_μB": 0, "structure": "One Sn lies 0.10 Å along the normal and 0.51 Å sideways from a site of W, with 5 Se at 2.56 (×3), 2.58 and 2.70 Å and 4 W at 2.97 (×2) and 3.48 (×2) Å. A site of Se is empty, and around it W–W is 3.38 Å, against 3.30 Å in the perfect sheet. The two sites are 2.53 Å apart."}, {"method": "r²SCAN+rVV10, roughly, in the small cell", "above_the_lowest_eV": 0.66, "net_spin_μB": 4, "structure": "One Sn lies 0.68 Å along the normal and 0.72 Å sideways from a site of W, with 4 Se at 2.67, 2.73, 2.85 and 2.89 Å and 3 W at 2.83, 2.95 and 3.41 Å. From it, that site's other neighbours are 1 Se at 3.43 Å. A site of Se is empty, and around it W–W is 3.40 Å, against 3.30 Å in the perfect sheet. The two sites are 2.53 Å apart."}], "run_times": ["r²SCAN+rVV10 single point in our DFT code (48 atoms): 18 s on 4 vCPUs (AMD EPYC).", "r²SCAN+rVV10 rough relaxations of the search, up to eight in turn, in our DFT code, 19 runs (47 atoms): 61 to 1,572 s each on 4 vCPUs (AMD EPYC, Intel Xeon).", "relaxations with a learned potential, and not DFT (47 atoms): 4 s on one shared H100.", "relaxations with the learned potential PET-MAD, and not DFT (47 atoms): 122 s on 16 vCPUs (AMD EPYC).", "r²SCAN+rVV10 single point in our DFT code, 7 runs (107 to 108 atoms): 36 to 238 s each on 16 vCPUs (AMD EPYC, Intel Xeon).", "r²SCAN+rVV10 relaxation in our DFT code, 12 runs (107 atoms): 54 to 981 s each on 16 vCPUs (AMD EPYC, Intel Xeon, Intel Xeon 6975P-C).", "HSE06 single point in our DFT code (108 atoms): 14 s on one H200.", "HSE06 relaxation in our DFT code, 16 runs (107 atoms): 15 to 43 s each on one H100.", "HSE06 search for a lower electronic state in our DFT code, 7 runs (107 atoms): 46 to 61 s each on one H100.", "r²SCAN+rVV10 search for a lower electronic state in our DFT code, 7 runs (107 atoms): 253 to 3,051 s each on 16 vCPUs (AMD EPYC, Intel Xeon).", "screened hybrid single point in our DFT code (108 atoms): 24 s on one H100.", "screened hybrid single point with a search for a lower electronic state in our DFT code, 5 runs (107 atoms): 47 to 118 s each on one H100.", "rev-vdW-DF2 single point in our DFT code (108 atoms): 27 s on 16 vCPUs (AMD EPYC).", "rev-vdW-DF2 relaxation with a search for a lower electronic state in our DFT code, 5 runs (107 atoms): 128 to 336 s each on 16 vCPUs (AMD EPYC, Intel Xeon).", "r²SCAN+rVV10 spin–orbit single point in our DFT code (108 atoms): 14 s on one H100.", "r²SCAN+rVV10 spin–orbit single point with a search for a lower electronic state in our DFT code, 5 runs (107 atoms): 20 to 61 s each on one H100."]}